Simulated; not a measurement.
{"film": "Rh", "face": "Rh(100)", "precursor": "Rh(C2H4)2Cp", "co_reactants": ["N2H4"], "abbreviations": {"CpH": "cyclopentadiene, C5H6", "Cp": "cyclopentadienyl, C5H5"}, "about": "A calculated cycle of thermal atomic layer deposition (ALD), in growth on one face of the film itself, so it says nothing of nucleation on another material. Its values are calculated, and use a measurement only where they say so. The precursor and the process may never have been tried, and volatility wasn't calculated. * marks an adsorbed species, (g) a gas and (s) a solid. Formulas show which atoms are joined, and no multiple bonds.", "caveat": "In rev-vdW-DF2's tests of this slab with Cl, CO and an adatom, a finer k-mesh than the energies' moved an energy of adsorption by up to 0.01 eV (0.6%), a wider cell (where the site was the same) by 0.007 eV (0.4%), and more held layers by 0.02 eV (1.1%), where the percentages are of those energies' mean size.", "series": ["Thermal ALD on Rh(100) with N2H4, in which the metal's precursor changes", "Thermal ALD on Rh(100) from Rh(C2H4)2Cp, in which the co-reactant changes", "Thermal ALD from Rh(C2H4)2Cp and N2H4, in which the film or its face changes"], "conditions": "Rh(C2H4)2Cp at 10 Pa for 2 s, then N2H4 at 100 Pa for 10 s, each followed by 5 s in vacuum.", "method": {"slab": "The slab was cut from the crystal at rev-vdW-DF2's lattice (a = 3.811 Å), and is 7.6 Å thick, with its lowest 60% of atoms held. In rev-vdW-DF2 its surface energy is 14% above that of the lowest face that was tried, (111).", "dft": "Plane-wave PAW DFT in our DFT code. Each adsorbed fragment and each step was calculated alone on a slab about 11 to 14 Å wide. Learned potentials proposed poses and paths, and rev-vdW-DF2 gave the structures and the adsorbates' harmonic vibrations. r²SCAN+rVV10, optB88-vdW and RPBE are single points on those. optB88-vdW is close kin to rev-vdW-DF2, so their agreement shows little. RPBE has no dispersion, and can leave a molecule unbound on those structures, which acts as a false barrier to its landing, so its kinetics means little for bulky precursors.", "network": "The steps were listed by rule: the loss of each ligand, the scissions of small fragments, chosen transfers of H and of ligands, and the ways to volatile products. A step outside that list may be faster. A metal complex or silane that any of our cycles doses is taken only in the pose in which it lands, even where a step makes it on the face. Some have a form that is lower by 0.2 to about 2 eV, so such a step can be far too slow. A larger ligand breaks down only by the one or two routes that a rough search with the learned potential PET-MAD found easiest, and takes H in one order. That choice matters: for one Ru precursor, adding other cycles' carbon fragments cut the growth 7 to 600 times, and the precursor's own deposition thousands of times.", "rates": "Harmonic transition-state theory, on the adsorbates' own modes less a saddle's lowest, with those under 50 cm⁻¹ raised to that, and ideal gases with their full entropy. There's no tunnelling, and equivalent paths count once. Diffusion and a molecule's landing in its adsorbed state are assumed to have no barrier. An atom joins or leaves a solid, with no barrier, as a bare adatom. On a flat face a lone one usually lies well above the solid, so the last ligand may leave more easily at a real step or island. A metal atom can also do so with one of the face's O, as at a kink, and in a further run with one halogen. Either can give etching, which may or may not be real. Where DFT's layers of a compound film's own elements, or of Al or Zn, gather into islands, atoms also pass straight between those and the solids, which can speed etching as well as growth, though a step's values are a lone adatom's. Other atoms first have to leave theirs.", "simulation": "Our own mean-field rate equations, with 15 sites a nm² and nothing fitted to measurements, ran from the clean face for up to 100 cycles. Residues can go on building up for thousands, so even a growth that isn't marked as still changing may later fall, or stop. By-products never return, one with a metal, Si or B but no C or H leaves no faster than its vapour pressure in that functional allows (where it isn't also a reactant, and the calculated solids and 100 Pa of O2 can make it up; RPBE's is often many powers of ten above the others', and can give false etching), and the face keeps its structure. In a cycle, residues stay on top and block the face, and a solid that their chemical potentials favour is only noted. The precursor was also run by itself, on the steps that all its cycles on this face share, and once more with its metal's carbides, nitrides, oxides and phosphides free to grow and one atomic layer of the film within reach. Any carbon of its own can also become graphite, with no barrier, in a third such run, and in no other. In those three its own O, and its N except on a nitride, are crowded as its other fragments are. No other solid has a surface of its own, so the model can miss the growth of an oxide that ends a real window. The cycles ended sooner only where they repeated exactly, or were very slow to integrate. Any others are marked as still changing if their deposit varied by over 5% plus 0.005 atoms a nm² in the last 30, unless they swing. A swing's mean can depend on the time steps. Bare foreign adatoms that are under 1e-20 a site name no solid, unless the face also holds islands of them, or bare carbon chains.", "crowding": "A fragment's binding weakens as in DFT's layers of it, or of one with the same two or more atoms other than H, and steeply beyond the densest, which a small cell can make too sharp for a large ligand. Any other, and NH3, is raised by the layer's spreading pressure times its van der Waals footprint, and if it's volatile by at most its binding. Any attraction in DFT's layers is left out, unless single atoms gather into islands. A gas with a calculated vapour pressure counts as volatile above 1e-4 Pa, a sharp switch that can itself start or stop the growth. Only this cycle's own layers lend their curves, so another cycle on this face may crowd the same fragment differently. A molecule that may lie on top of the layer takes almost no room, so one that evaporates slowly can pile up past a layer. A metal complex's saddle is raised as its reactants are, and any other by the mean of its two sides. There are no hydrogen bonds between unlike species, so NH3 and H2O are hindered too much. In 5678 of our rev-vdW-DF2 calculations of a fragment or a saddle in a layer of another, made after this rule was chosen, the mean rise was 0.52 eV, and 0.80 eV by this rule, whose mean error was 0.50 eV (77% of the rises' mean size). 40% of those layers were of O, CO, Cl or F, and 75% on pure metals. A full layer can jam, since a step's products need their whole size in it, which can give a false lack of growth. Growth can be very sensitive to those sizes: making one residue 7% smaller cut one cycle's a hundredfold, and giving fragments that differ only in H their own sizes, in place of one, moved some onsets by over 200 K, in several functionals alike. The model also assumes that H crowds only H, that bare metal atoms crowd only each other, that a co-reactant's own O, N, halogen, Si, B, Al or Zn species crowd only each other (but for O beside a halide or oxide precursor), and that all the rest crowd each other. In DFT's layers those groups do crowd each other. The assumption stands in for a real layer's defects and for reactions on top of it, so the groups' amounts can add up to more than a real face holds. One further run has a single group. Where a layer was calculated in two cells, and its lone fragment binds more strongly in the wider one than in the narrower, that gain is left out, as is any smaller repulsion."}, "checks_against_measurements": ["This model missed our pass mark against published processes (70% of each outcome right, and temperatures within 50 K, better than guessing their median and 75% in order). So did an earlier version, whose cases guided its changes. It ran at its own doses, on flat faces, and is fitted to no case, but wasn't built blind to any. Growth counted, self-limited or not, at any temperature that the paper tried, unless one foreign solid stayed favoured. The figures are rev-vdW-DF2's. Its new cases are too few for a pass. Of 6 processes that grew the metal, it grew it in 3, but all of those are just old cases with one more dose. In 6 that grew an oxide or a nitride, it grew no metal, but nothing else either. For 7 precursors, its temperatures of decomposition were a mean 219 K from the published ones (42% of the absolute temperature; +162 K with its sign), or 120 K (23%; +40 K) if their carbon can become graphite, against 85 K for guessing their median. Many of the published ones are only upper bounds, and one is disputed. On the old cases, which are no test of the changes, it grew the metal in 19 of the 24 that did (RPBE in 4, and rev-vdW-DF2 in 2 if every adsorbate crowds every other), and wrongly in 3 of the 11 that didn't. It was off by 78 K (16%; +58 K) in 18 lowest reported temperatures of growth, against 47 K for guessing, and by 267 K (50%; +255 K) in 8 of decomposition, or 126 K (24%; +37 K) with graphite, against 86 K. Temperatures outside 50 to 650 °C count as those ends, and without graphite 9 of the 15 precursors didn't decompose below 650 °C. Most of the processes that grew the metal burn the ligands of Ru, Rh or Ir, and none confirms the model's growth from a chloride, or of a silicide or an aluminide.", "The model also missed our pass mark on published processes for Co, Cu, Ni, Pt, W and four nitrides, with no silicide or aluminide among them. They were listed beforehand, but the model was then changed after runs on closely related cycles, and a few weren't calculated. In rev-vdW-DF2 it grew the metal in 13 of 15 that did (7 if every adsorbate crowds every other, and 4 in RPBE), though two of those were only a Cu precursor's own decomposition. The count stayed at 13 until more of nitrogen's steps were added, which made it 14, but that came after these results had been seen, so the gain is no test. It grew the metal in just 2 of 12 more that had been set aside as poorer tests. It grew a conducting nitride in 2 of 10 that did, and only from 450 °C. Of 28 that gave an oxide, another nitride or nothing, it wrongly grew the conductor in 11 (4 with that crowding), and nothing in 14. With O₂ or O₃ as the only co-reactant, all 12 processes of Co, Cu, Ni and W really gave oxides, but it gave the metal in 7. It was off by a mean 122 K (23% of the absolute temperature; +89 K with its sign) in 11 lowest reported temperatures of growth, most of all on the nitrides, against 79 K for guessing their median. In 11 temperatures of decomposition, many only bounds and none on Cu or Ni, it was off by 264 K (51%; +264 K), or 135 K (26%; +84 K) with graphite, against 66 K. Those figures count as 650 °C the 2 that didn't grow below that, and the 7 that didn't decompose (1 with graphite).", "Against the tabulated enthalpies of 26 whole reactions of 12 precursors (halides, carbonyls and RuO₄), for each molecule of precursor, the mean absolute error was 1.57 eV (47% of the mean size) in rev-vdW-DF2, 1.59 (47%) in r²SCAN+rVV10, 1.94 (57%) in optB88-vdW and 1.76 (52%) in RPBE. Every one was too far uphill in every method, so the methods' spread doesn't show this error. VASP repeated three of them in all but RPBE, and was a further 0.05 to 0.36 eV uphill (2% to 13% of the error). In rev-vdW-DF2, 93 differences between them of over 0.3 eV (5.1 on average) were 15% off, and 95% had the right sign. So rev-vdW-DF2 missed our pass mark (0.5 eV and 15%). For 3 that burn two precursors' ligands, the mean absolute error was 5.53 eV (8.9% of the mean size) in rev-vdW-DF2, 4.46 (7.1%) in r²SCAN+rVV10, 5.67 (9.1%) in optB88-vdW and 4.88 (7.8%) in RPBE. So rev-vdW-DF2 missed our pass mark (the same).", "Against 15 barriers of small molecules on Ru, Rh, Ir and NiAl, derived from measurements (three are those of functionals that match molecular beams, one of them RPBE), the mean absolute error was 0.41 eV (46% of the mean size) in rev-vdW-DF2, 0.50 (55%) in r²SCAN+rVV10, 0.35 (39%) in optB88-vdW and 0.16 (18%) in RPBE. On average rev-vdW-DF2 put the 7 from the gas 0.56 eV (77%) too low, the 5 splittings on the surface 0.29 eV (31%) too low and the 3 recombinations 0.28 eV (22%) too high. In rev-vdW-DF2, 29 differences between them of over 0.2 eV (0.87 on average) were 58% off, and 86% had the right sign. So rev-vdW-DF2 missed our pass mark (0.2 eV and 25%, with differences under 50% off and 85% right in sign). RPBE met it. Trends between faces are barely tested. No measured case had a halogen, a precursor or a large ligand, or was on Mo or a silicide.", "Against 9 binding energies of H, O and small molecules on Ru, Rh and Ir, derived from measurements, the mean absolute error was 0.33 eV (29% of the mean size) in rev-vdW-DF2, 0.49 (43%) in r²SCAN+rVV10, 0.33 (29%) in optB88-vdW and 0.29 (25%) in RPBE. In rev-vdW-DF2, all of them were too strong. RPBE's error is mostly that of NH₃ and two alkanes, which it binds too weakly or not at all. In rev-vdW-DF2, 7 differences between them of over 0.2 eV (0.61 on average) were 25% off, and 100% had the right sign. So rev-vdW-DF2 missed our pass mark (0.2 eV and 25%, with differences under 50% off and 85% right in sign). Trends between faces are barely tested. No measured case had a halogen, a precursor or a large ligand, or was on Mo or a compound."], "this_network": {"fragments": 77, "steps": {"with a saddle": 103, "with no saddle on their lowest proposed path": 1, "with an estimated top": 2}, "layers": 14}, "how_steps_are_given": "Each functional's list is the reaction energy and the barrier (electronic, in eV), and log10 of the rate constant per second at 200, 300 and 400 °C. All are for the bare face, and count from reactants that lie apart, so crowding changes them. A rate is the constant times each reactant's coverage, and a landing's is for one site at its dose's pressure. The bonds and the prefactor are rev-vdW-DF2's, and the prefactor goes with the electronic barrier at 300 °C. The lists of fastest steps rank only scissions, chosen transfers and desorption, and not additions or most other reverse steps, which may be faster.", "cycle": {"simulation": "rev-vdW-DF2's at 400 °C", "outcome": "self-limited growth, with solid C favoured", "its last cycle's balance for each Rh atom, to two figures, without traces but with side reactions, which an endless supply of gas can make huge": "Rh(C2H4)2Cp(g) + 200000 N2H4(g) → Rh(s) + 1.9 C2H4(g) + 0.14 NHNH(g) + 5.1 HCN(g) + 400000 H2(g) + 200000 N2(g) + 110 NH3(g)", "route": "One closed route along that cycle's net flows, for one unit of Rh. Others run beside it, so its net reaction needn't be the balance.", "net": {"reaction": "Rh(C2H4)2Cp(g) + 5/2 N2H4(g) → Rh(s) + 2 C2H4(g) + 5 HCN(g) + 5 H2(g)", "electronic energy, and free energy at 200, 300 and 400 °C with each gas at 1 bar, in eV": {"rev-vdW-DF2": [5.62, -1.73, -2.95, -4.18], "r²SCAN+rVV10": [6.52, -0.83, -2.05, -3.28], "optB88-vdW": [5.05, -2.31, -3.53, -4.75], "RPBE": [4.47, -2.89, -4.11, -5.34]}, "agreement": "The functionals agree on the sign at 300 °C, where they differ by up to 2.06 eV, or 65% of its mean size.", "by_other_methods": {"about": "Enthalpy at 298 K, partly from measurement. The gases and the solid's free atoms are in each method, in Gaussians, with rev-vdW-DF2's vibrations. The atoms condense by their elements' measured enthalpies of sublimation (CRC Handbook, 2000), and a compound forms from its elements in rev-vdW-DF2. It has no spin–orbit coupling, whose lowering of a heavy atom would put deposition further downhill. No rate or simulation uses it. Against the tabulated enthalpies of 12 reductions of gaseous halides and oxides by H₂, the mean absolute error was 0.46 eV (20% of the mean size) in ωB97M-V, 0.55 (23%) in ωB97M(2) and 0.35 (15%) in CCSD(T). So ωB97M-V missed our pass mark (0.5 eV and 15%). On the 26 reactions by which the slabs' methods were checked, the mean absolute error was 0.72 eV (21% of the mean size) in ωB97M-V, 0.85 (25%) in ωB97M(2) and 0.32 (9.4%) in CCSD(T). On the 3 that burn ligands, the mean absolute error was 1.68 eV (2.7% of the mean size) in ωB97M-V, 1.68 (2.7%) in ωB97M(2) and 0.32 (2.1%) in CCSD(T) (on the 1 that gave a value). No scored case had Rh or Ir.", "enthalpy_at_25_°C_eV": {"CCSD(T)": 3.07, "ωB97M-V": 3.4, "ωB97M(2)": 3.6}}}, "doses": [{"dose": "Rh(C2H4)2Cp", "sum": "Rh(C2H4)2Cp(g) → Rh(s) + CHCCHC* + 2 C2H4(g) + 3/2 H2(g) + C*", "steps": [{"step": "Rh(C2H4)2Cp(g) → Rh(C2H4)2(Cp)*", "rev-vdW-DF2": [-3.41, 0.0, 3.7, 3.7, 3.7], "r²SCAN+rVV10": [-4.07, 0.0, 3.7, 3.7, 3.7], "optB88-vdW": [-3.25, 0.0, 3.7, 3.7, 3.7], "RPBE": [-0.74, 0.0, 3.7, 3.7, 3.7]}, {"step": "Rh(C2H4)2(Cp)* → Rh(C2H4)2* + (Cp)*", "rev-vdW-DF2": [-1.25, 0.21, 10.4, 10.8, 11.1], "r²SCAN+rVV10": [-1.26, 0.25, 10.0, 10.5, 10.9], "optB88-vdW": [-1.31, 0.12, 11.4, 11.6, 11.8], "RPBE": [-1.47, 0.06, 12.0, 12.1, 12.2], "bonds_at_the_saddle": "Rh–C 2.81 Å", "log10_prefactor": 12.7}, {"step": "Rh(C2H4)2* → Rh(C2H4)* + C2H4*", "rev-vdW-DF2": [-0.01, 0.25, 10.6, 11.1, 11.4], "r²SCAN+rVV10": [0.04, 0.28, 10.3, 10.8, 11.2], "optB88-vdW": [-0.06, 0.21, 11.0, 11.4, 11.8], "RPBE": [-0.17, 0.17, 11.4, 11.8, 12.0], "bonds_at_the_saddle": "Rh–C 3.14 Å", "log10_prefactor": 13.3}, {"step": "(Cp)* → CHCHCHCHCH*", "rev-vdW-DF2": [0.54, 1.02, 2.1, 3.9, 5.2], "r²SCAN+rVV10": [0.43, 1.01, 2.1, 3.9, 5.2], "optB88-vdW": [0.61, 1.06, 1.7, 3.6, 4.9], "RPBE": [0.67, 1.07, 1.6, 3.5, 4.8], "bonds_at_the_saddle": "C–C 2.03 Å", "log10_prefactor": 12.8}, {"step": "CHCHCHCHCH* → CHCHCCHCH* + H*", "rev-vdW-DF2": [-0.42, 0.14, 12.4, 12.6, 12.7], "r²SCAN+rVV10": [-0.47, 0.14, 12.5, 12.6, 12.7], "optB88-vdW": [-0.42, 0.17, 12.1, 12.3, 12.5], "RPBE": [-0.39, 0.18, 12.0, 12.2, 12.4], "bonds_at_the_saddle": "C–H 1.53 Å", "log10_prefactor": 13.8}, {"step": "CHCHCCHCH* → CHCHCCHC* + H*", "rev-vdW-DF2": [0.38, 0.99, 3.9, 5.5, 6.7], "r²SCAN+rVV10": [0.3, 0.96, 4.2, 5.8, 6.9], "optB88-vdW": [0.46, 1.07, 3.0, 4.8, 6.1], "RPBE": [0.43, 1.03, 3.4, 5.2, 6.4], "bonds_at_the_saddle": "C–H 1.59 Å", "log10_prefactor": 14.2}, {"step": "CHCHCCHC* → CHCCHC* + CH*", "rev-vdW-DF2": [-0.61, 0.96, 4.0, 5.7, 6.8], "r²SCAN+rVV10": [-0.67, 1.0, 3.6, 5.3, 6.5], "optB88-vdW": [-0.46, 1.14, 2.1, 4.1, 5.5], "RPBE": [-0.57, 1.03, 3.3, 5.1, 6.3], "bonds_at_the_saddle": "C–C 1.71 Å", "log10_prefactor": 14.1}, {"step": "Rh(C2H4)* → Rh* + C2H4*", "rev-vdW-DF2": [0.1, 8.7, 9.4, 9.8], "r²SCAN+rVV10": [0.07, 0.32, 9.3, 9.8, 10.2], "optB88-vdW": [0.1, 0.38, 8.6, 9.3, 9.7], "RPBE": [0.33, 0.65, 5.8, 6.9, 7.7], "bonds_at_the_saddle": "Rh–C 3.19 Å", "log10_prefactor": 12.6}, {"step": "C2H4* → C2H4(g)", "times": "2", "rev-vdW-DF2": [1.43, 1.43, 1.3, 3.9, 5.6], "r²SCAN+rVV10": [1.67, 1.67, -1.2, 1.8, 3.9], "optB88-vdW": [1.4, 1.4, 1.7, 4.2, 5.9], "RPBE": [0.66, 0.66, 9.5, 10.6, 11.4], "log10_prefactor": 16.5}, {"step": "CH* → C* + H*", "rev-vdW-DF2": [-0.2, 0.64, 7.6, 8.6, 9.3], "r²SCAN+rVV10": [-0.31, 0.61, 8.0, 9.0, 9.6], "optB88-vdW": [-0.14, 0.74, 6.7, 7.8, 8.7], "RPBE": [-0.11, 0.73, 6.7, 7.9, 8.7], "bonds_at_the_saddle": "C–H 1.39 Å", "log10_prefactor": 14.3}, {"step": "2 H* → H2*, with no saddle by assumption", "times": "3/2", "note": "Many starts of H2* fell apart as they relaxed on the learned potential PET-MAD, so the simulation lets it split and rejoin with no saddle, beside any path that has one. DFT didn't test that.", "reaction_energy_eV": {"rev-vdW-DF2": 0.99, "r²SCAN+rVV10": 1.2, "optB88-vdW": 0.89, "RPBE": 0.8}}, {"step": "H2* → H2(g)", "times": "3/2", "rev-vdW-DF2": [0.05, 0.05, 11.3, 11.2, 11.2], "r²SCAN+rVV10": [0.08, 0.08, 11.0, 11.0, 11.0], "optB88-vdW": [0.07, 0.07, 11.1, 11.1, 11.1], "RPBE": [-0.05, 0.0, 12.4, 12.1, 11.9], "log10_prefactor": 11.7}, {"step": "Rh* → Rh(s)", "reaction_energy_eV": {"rev-vdW-DF2": -0.83, "r²SCAN+rVV10": -0.84, "optB88-vdW": -0.76, "RPBE": -0.67}}]}, {"dose": "N2H4", "sum": "CHCCHC* + 5/2 N2H4(g) + C* → 5 HCN(g) + 7/2 H2(g)", "steps": [{"step": "CHCCHC* → CHCCH* + C*", "rev-vdW-DF2": [-0.34, 0.83, 4.8, 6.3, 7.3], "r²SCAN+rVV10": [-0.46, 0.79, 5.1, 6.6, 7.6], "optB88-vdW": [-0.3, 0.9, 4.0, 5.6, 6.8], "RPBE": [-0.29, 0.9, 4.0, 5.6, 6.8], "bonds_at_the_saddle": "C–C 1.89 Å", "log10_prefactor": 13.5}, {"step": "N2H4(g) → N2H4*", "times": "5/2", "rev-vdW-DF2": [-1.68, 0.0, 5.2, 5.1, 5.1], "r²SCAN+rVV10": [-1.89, 0.0, 5.2, 5.1, 5.1], "optB88-vdW": [-1.65, 0.0, 5.2, 5.1, 5.1], "RPBE": [-0.76, 0.0, 5.2, 5.1, 5.1]}, {"step": "CHCCH* → CHC* + CH*", "rev-vdW-DF2": [-0.73, 0.86, 4.3, 5.8, 6.9], "r²SCAN+rVV10": [-0.85, 0.86, 4.3, 5.8, 6.9], "optB88-vdW": [-0.63, 0.95, 3.4, 5.1, 6.3], "RPBE": [-0.68, 0.93, 3.6, 5.2, 6.4], "bonds_at_the_saddle": "C–C 1.79 Å", "log10_prefactor": 13.4}, {"step": "N2H4* → NH2NH* + H*", "times": "5/2", "rev-vdW-DF2": [-0.39, 0.78, 6.8, 7.9, 8.7], "r²SCAN+rVV10": [-0.5, 0.8, 6.6, 7.7, 8.5], "optB88-vdW": [-0.36, 0.82, 6.4, 7.5, 8.4], "RPBE": [-0.23, 0.87, 5.8, 7.1, 8.0], "bonds_at_the_saddle": "N–H 1.52 Å", "log10_prefactor": 14.7}, {"step": "NH2NH* → NHNH* + H*", "times": "5/2", "rev-vdW-DF2": [-0.76, 0.62, 8.0, 8.9, 9.5], "r²SCAN+rVV10": [-0.84, 0.62, 8.0, 8.9, 9.5], "optB88-vdW": [-0.71, 0.68, 7.4, 8.4, 9.1], "RPBE": [-0.63, 0.73, 6.8, 7.9, 8.7], "bonds_at_the_saddle": "N–H 1.39 Å", "log10_prefactor": 14.3}, {"step": "NHNH* → 2 NH*", "times": "5/2", "rev-vdW-DF2": [-1.05, 0.84, 5.3, 6.8, 7.8], "r²SCAN+rVV10": [-1.18, 0.91, 4.7, 6.2, 7.3], "optB88-vdW": [-1.01, 0.8, 5.8, 7.1, 8.1], "RPBE": [-0.93, 0.84, 5.4, 6.8, 7.8], "bonds_at_the_saddle": "N–N 2.06 Å", "log10_prefactor": 14.2}, {"step": "CHC* → C2* + H*", "rev-vdW-DF2": [0.84, 1.5, -1.5, 1.1, 2.9], "r²SCAN+rVV10": [0.73, 1.49, -1.4, 1.2, 3.0], "optB88-vdW": [0.82, 1.49, -1.4, 1.1, 3.0], "RPBE": [0.9, 1.55, -2.1, 0.6, 2.5], "bonds_at_the_saddle": "C–H 1.63 Å", "log10_prefactor": 14.3}, {"step": "C2* → 2 C*", "rev-vdW-DF2": [-1.88, 0.79, 4.3, 5.7, 6.7], "r²SCAN+rVV10": [-2.01, 0.79, 4.3, 5.7, 6.7], "optB88-vdW": [-1.68, 0.91, 3.0, 4.6, 5.8], "RPBE": [-1.75, 0.85, 3.7, 5.2, 6.3], "bonds_at_the_saddle": "C–C 1.80 Å", "log10_prefactor": 12.7}, {"step": "CH* → C* + H*", "values": "as above"}, {"step": "NH* → H* + N*", "times": "5", "rev-vdW-DF2": [0.2, 1.38, 0.4, 2.7, 4.3], "r²SCAN+rVV10": [0.18, 1.46, -0.4, 2.0, 3.8], "optB88-vdW": [0.23, 1.43, -0.1, 2.3, 4.0], "RPBE": [0.2, 1.39, 0.3, 2.6, 4.3], "bonds_at_the_saddle": "N–H 1.49 Å", "log10_prefactor": 14.9}, {"step": "C* + N* → CN*", "times": "5", "rev-vdW-DF2": [0.56, 2.21, -10.8, -6.7, -3.8], "r²SCAN+rVV10": [0.61, 2.33, -12.1, -7.8, -4.7], "optB88-vdW": [0.42, 2.18, -10.5, -6.5, -3.6], "RPBE": [0.42, 2.14, -10.1, -6.1, -3.3], "bonds_at_the_saddle": "C–N 1.87 Å", "log10_prefactor": 12.7}, {"step": "CN* + H* → HCN*", "times": "5", "rev-vdW-DF2": [0.09, 0.72, 5.1, 6.4, 7.4], "r²SCAN+rVV10": [0.23, 0.79, 4.3, 5.8, 6.9], "optB88-vdW": [0.06, 0.73, 4.9, 6.3, 7.3], "RPBE": [0.06, 0.72, 5.1, 6.4, 7.4], "bonds_at_the_saddle": "C–H 1.50 Å", "log10_prefactor": 12.7}, {"step": "HCN* → HCN(g)", "times": "5", "rev-vdW-DF2": [2.2, 2.2, -6.0, -2.0, 0.8], "r²SCAN+rVV10": [2.47, 2.47, -8.9, -4.4, -1.2], "optB88-vdW": [2.07, 2.07, -4.7, -0.9, 1.7], "RPBE": [1.39, 1.39, 2.6, 5.1, 6.8], "log10_prefactor": 17.3}, {"step": "2 H* → H2*, with no saddle by assumption", "times": "7/2", "values": "as above"}, {"step": "H2* → H2(g)", "times": "7/2", "values": "as above"}]}]}, "competing_reactions": {"fastest_steps_of_each_reactant_and_ligand": {"Rh(C2H4)2(Cp)*": [{"step": "Rh(C2H4)2(Cp)* → Rh(C2H4)(Cp)* + C2H4*", "rev-vdW-DF2": [-0.97, 0.03, 12.9, 12.9, 12.8], "r²SCAN+rVV10": [-1.02, 0.01, 13.0, 13.0, 12.9], "optB88-vdW": [-0.99, 0.03, 12.9, 12.8, 12.8], "RPBE": [-0.92, 0.23, 10.8, 11.1, 11.3], "bonds_at_the_saddle": "Rh–C 2.72 Å", "log10_prefactor": 13.1}, {"step": "Rh(C2H4)2(Cp)* → Rh(C2H4)2* + (Cp)*", "values": "as above"}, {"step": "Rh(C2H4)2(Cp)* → Rh(cyclo[CCHCHCHCH])(C2H4)2* + H*", "rev-vdW-DF2": [-0.63, 0.44, 9.4, 9.9, 10.3], "r²SCAN+rVV10": [-0.61, 0.38, 10.0, 10.4, 10.7], "optB88-vdW": [-0.64, 0.54, 8.4, 9.1, 9.6], "RPBE": [-0.64, 0.64, 7.3, 8.1, 8.8], "bonds_at_the_saddle": "C–H 1.54 Å", "log10_prefactor": 13.8}, {"step": "Rh(C2H4)2(Cp)* → Rh(C2H4)2Cp(g)", "rev-vdW-DF2": [3.41, 3.41, -19.1, -12.6, -8.1], "r²SCAN+rVV10": [4.07, 4.07, -26.1, -18.4, -13.0], "optB88-vdW": [3.25, 3.25, -17.3, -11.2, -6.9], "RPBE": [0.74, 0.74, 9.3, 10.8, 11.9], "log10_prefactor": 17.4}], "N2H4*": [{"step": "N2H4* → 2 NH2*", "rev-vdW-DF2": [-1.85, 0.42, 9.9, 10.6, 11.0], "r²SCAN+rVV10": [-2.01, 0.52, 8.8, 9.7, 10.3], "optB88-vdW": [-1.88, 10.5, 11.0, 11.4], "RPBE": [-1.78, 0.36, 10.5, 11.0, 11.4], "bonds_at_the_saddle": "N–N 1.99 Å", "log10_prefactor": 14.2}, {"step": "N2H4* → NH2NH* + H*", "values": "as above"}, {"step": "N2H4* → N2H4(g)", "rev-vdW-DF2": [1.68, 1.68, 0.0, 3.0, 5.0], "r²SCAN+rVV10": [1.89, 1.89, -2.2, 1.1, 3.4], "optB88-vdW": [1.65, 1.65, 0.3, 3.2, 5.2], "RPBE": [0.76, 0.76, 9.9, 11.1, 11.9], "log10_prefactor": 17.7}], "C2H4*": [{"step": "C2H4* → CH2CH* + H*", "rev-vdW-DF2": [-0.2, 0.38, 10.0, 10.4, 10.7], "r²SCAN+rVV10": [-0.32, 0.3, 10.9, 11.2, 11.4], "optB88-vdW": [-0.06, 0.52, 8.5, 9.2, 9.7], "RPBE": [0.02, 0.57, 8.0, 8.8, 9.3], "bonds_at_the_saddle": "C–H 1.56 Å", "log10_prefactor": 13.8}, {"step": "C2H4* → C2H4(g)", "values": "as above"}, {"step": "C2H4* → 2 CH2*", "rev-vdW-DF2": [0.19, 1.16, 1.0, 3.0, 4.4], "r²SCAN+rVV10": [-0.02, 1.15, 1.1, 3.1, 4.5], "optB88-vdW": [0.45, 1.23, 0.2, 2.4, 3.9], "RPBE": [0.47, 1.29, -0.3, 1.9, 3.5], "bonds_at_the_saddle": "C–C 2.04 Å", "log10_prefactor": 13.2}], "(Cp)*": [{"step": "(Cp)* → CHCHCHCHCH*", "values": "as above"}, {"step": "(Cp)* → cyclo[CCHCHCHCH]* + H*", "rev-vdW-DF2": [0.83, 1.32, 0.3, 2.5, 4.1], "r²SCAN+rVV10": [0.79, 1.3, 0.5, 2.7, 4.2], "optB88-vdW": [0.85, 1.41, -0.7, 1.7, 3.4], "RPBE": [0.87, 1.39, -0.4, 1.9, 3.6], "bonds_at_the_saddle": "C–H 1.68 Å", "log10_prefactor": 14.1}]}, "the_precursor_alone": {"about": "One dose and purge of the precursor on the clean face at 400 °C, in rev-vdW-DF2's simulation.", "gases_given_off_less_taken_up_per_nm2": {"H2(g)": 8.3, "Rh(C2H4)2Cp(g)": -1.8, "C2H4(g)": 0.83, "CpH(g)": 0.015}, "left_on_each_nm2": {"C*": 7.5, "CCHCHC*": 1.4, "CHCCHC*": 0.41}, "one_of_its_routes": "Rh(C2H4)2Cp(g) → Rh(s) + CHCCHC* + 2 C2H4(g) + 3/2 H2(g) + C*", "steps": [{"step": "Rh(C2H4)2Cp(g) → Rh(C2H4)2(Cp)*", "values": "as above"}, {"step": "Rh(C2H4)2(Cp)* → Rh(C2H4)(Cp)* + C2H4*", "values": "as above"}, {"step": "Rh(C2H4)(Cp)* → Rh(Cp)* + C2H4*", "rev-vdW-DF2": [0.23, 0.64, 6.0, 7.2, 8.0], "r²SCAN+rVV10": [0.38, 0.7, 5.3, 6.6, 7.5], "optB88-vdW": [0.1, 0.6, 6.4, 7.5, 8.3], "RPBE": [-0.54, 0.61, 6.3, 7.5, 8.3], "bonds_at_the_saddle": "Rh–C 3.10 Å", "log10_prefactor": 12.8}, {"step": "Rh(Cp)* → Rh* + (Cp)*", "rev-vdW-DF2": [-0.43, 0.63, 5.9, 6.9, 7.6], "r²SCAN+rVV10": [-0.52, 0.53, 6.9, 7.7, 8.3], "optB88-vdW": [-0.39, 0.69, 5.3, 6.4, 7.2], "RPBE": [0.15, 1.29, -1.1, 1.1, 2.7], "bonds_at_the_saddle": "Rh–C 3.10 Å", "log10_prefactor": 12.4}, {"step": "(Cp)* → CHCHCHCHCH*", "values": "as above"}, {"step": "CHCHCHCHCH* → CHCHCCHCH* + H*", "values": "as above"}, {"step": "CHCHCCHCH* → CHCHCCHC* + H*", "values": "as above"}, {"step": "CHCHCCHC* → CHCCHC* + CH*", "values": "as above"}, {"step": "C2H4* → C2H4(g)", "times": "2", "values": "as above"}, {"step": "CH* → C* + H*", "values": "as above"}, {"step": "2 H* → H2*, with no saddle by assumption", "times": "3/2", "values": "as above"}, {"step": "H2* → H2(g)", "times": "3/2", "values": "as above"}, {"step": "Rh* → Rh(s)", "values": "as above"}]}, "by_thermodynamics": {"about": "Each reactant's most favourable overall reaction by itself or with the film, whatever its rate, among the calculated solids and this network's gases, by rev-vdW-DF2's free energy at 300 °C.", "Rh(C2H4)2Cp": {"reaction": "Rh(C2H4)2Cp(g) → Rh(s) + 23/4 C(s) + 13/4 CH4(g)", "electronic energy, and free energy at 200, 300 and 400 °C with each gas at 1 bar, in eV": {"rev-vdW-DF2": [-4.73, -6.01, -6.25, -6.48], "r²SCAN+rVV10": [-4.85, -6.12, -6.36, -6.59], "optB88-vdW": [-4.82, -6.1, -6.34, -6.57], "RPBE": [-3.99, -5.27, -5.51, -5.74]}, "agreement": "The functionals agree on the sign at 300 °C, where they differ by up to 0.85 eV, or 14% of its mean size."}, "N2H4": {"reaction": "N2H4(g) → 2 H2(g) + N2(g)", "electronic energy, and free energy at 200, 300 and 400 °C with each gas at 1 bar, in eV": {"rev-vdW-DF2": [-0.21, -1.88, -2.13, -2.38], "r²SCAN+rVV10": [-0.06, -1.73, -1.98, -2.23], "optB88-vdW": [-0.34, -2.0, -2.25, -2.51], "RPBE": [-0.4, -2.07, -2.32, -2.57]}, "agreement": "The functionals agree on the sign at 300 °C, where they differ by up to 0.34 eV, or 16% of its mean size."}}, "decomposition_in_the_gas": {"method": "Single points in Gaussian bases in our DFT code, on PBE0-D3(BJ) structures, for the single steps that a search with the learned potential OrbMol-v2 found likeliest. Saddles have transition-state theory's rates, and bonds that break without one a ceiling, from rejoining at every collision. The rates are for 10 Pa of the vapour in 100 Pa of N2, and are forward ones alone, so less is lost where the products rejoin. Surfaces, chains and routes of several steps aren't counted, and can be far faster. Against 5 measured rates of silanes' and aluminium alkyls' eliminations at high pressure, the rates were off by a mean factor of 18.1 in ωB97M-V, 19.8 in PBE0-D3(BJ) and 86.0 in r²SCAN-D4. As free-energy barriers, in ωB97M-V, 8 differences between them of over 0.2 eV (0.68 on average) were 29% off, and 100% had the right sign. So ωB97M-V missed our pass mark (tenfold, with differences under 50% off and 85% right in sign). No transition metal's rate was checked, nor the slowing at low pressure. These rates aren't in the simulation.", "Rh(C2H4)2Cp": {"fastest_at_400_°C": "Rh(C2H4)2Cp → Rh(C2H4)Cp + C2H4", "log10 of a ceiling on the calculated channels' forward rate per second at 200, 300 and 400 °C": {"ωB97M-V": [0.8, 3.8, 5.6], "PBE0-D3(BJ)": [-0.7, 2.6, 4.8], "r²SCAN-D4": [-1.7, 1.7, 4.1], "ωB97M(2)": [-1.8, 1.7, 4.1], "CCSD(T)": [-0.9, 2.4, 4.7]}}, "N2H4": {"fastest_at_400_°C": "N2H4 → 2 NH2", "doubts": ["The total lacks N2H4 → NHNH + H2, which has no rate but may be faster."], "log10 of a ceiling on the calculated channels' forward rate per second at 200, 300 and 400 °C": {"ωB97M-V": [-16.7, -11.6, -8.0], "PBE0-D3(BJ)": [-16.1, -11.1, -7.6], "r²SCAN-D4": [-13.5, -9.0, -5.9], "ωB97M(2)": [-16.8, -11.7, -8.1], "CCSD(T)": [-15.6, -10.7, -7.3]}}}}, "simulated_growth": {"about": "Simulated every 25 °C. Growth is the metal's atoms a nm² in the last cycle, and counts from 0.15. It's unlimited, as in chemical vapour deposition, if it's over 30 or if a dose of the precursor by itself still deposits over a quarter as much after 200 to 1,900 s of it, on the shared steps, which lack any traps or routes that this cycle's add. That deposit may then still be changing, by tenfold or more. What one reactant deposits otherwise is named at about that share, and etching is a net loss of the metal. Such rates assume an endless supply of gas. Self-limited growth needn't be saturated, since the cycle may clear the residues that stop a reactant by itself. A window is where growth is self-limited, the metal's share of the deposit is within 9 at.% of the film's, the precursor doesn't go on depositing with its residues, and no foreign solid is named. One is named only if it's favoured at the end of every dose (in unlimited growth, of the precursor's), among the elements and the incomplete set of compounds, nearly all binary, that were calculated. The face also has to hold over one atom a nm² of each of its foreign elements, even if only in whole ligands, so a solid may be favoured within a window too. Of several, the one that gains most for each of its atoms is named, though another may be more stable. All four functionals put every checked deposition from a halide, a carbonyl or RuO4 too far uphill, by about half of its enthalpy's mean size, so a lack of growth, or etching, may be false even where they agree.", "doubt": "As the precursor lands, a ligand already lets go of much of its hold on the metal, so its binding includes that, and its first barriers aren't those of the whole molecule. Whether a search finds such a form is partly chance, and can make similar precursors' binding differ by over 2 eV. The precursor's carbon has no sink in the model's main runs, so any that stays shuts the face, and limits the growth by assumption. A lack of deposition by the precursor alone, or a window's upper end, is therefore no sign that it's stable. In the other limit, if its carbon can also become graphite with no barrier, which may be too easy, the precursor alone first goes on depositing at 225 °C in rev-vdW-DF2. Only bare C atoms and chains become graphite, so any other fragments can jam the face, and delay that by over 100 K.", "rev-vdW-DF2": {"outcomes": {"50 to 375 °C": "no growth of Rh, with solid C favoured", "400 °C": "self-limited growth, with solid C favoured", "425 to 650 °C": "self-limited growth"}, "°C": [100, 150, 200, 250, 300, 350, 400], "Rh in a cycle": [0.01, 0, 0, 0, 0, 0.038, 0.44], "Rh from the precursor alone, with no sink for its carbon": [0, 0, 0, 0, 0, 0, 0], "Rh from the precursor alone, if its residues can form solids, and its carbon graphite, with no barrier": [0, 0.025, 0.077, 7.5, 64, 42, 62], "C left in broken ligands by its first dose": [13, 15, 15, 15, 15, 15, 15], "at_375_°C_where_the_cycles_give_no_growth": {"left_on_each_nm2": {"C*": 7.9, "N*": 5.3, "CCHCHC*": 1.4}, "most_limiting_step": "C* + N* → CN*, in the dose and purge of N2H4. Its barrier on the bare face is 2.21 eV. Made ten times faster both ways, it raises the growth a few cycles later from 0.13 to 1.5, the most of 45 tried that pile up no residue. Over the last 20 of 200 more cycles the mean growth is 1.5 with that haste, and 0.13 without."}}, "r²SCAN+rVV10": {"outcomes": {"50 to 375 °C": "no growth of Rh, with solid C favoured", "400 to 450 °C": "self-limited growth, with solid C favoured", "475 to 650 °C": "self-limited growth"}, "°C": [100, 150, 200, 250, 300, 350, 400], "Rh in a cycle": [0, 0, 0, 0, 0, 0.024, 0.15], "Rh from the precursor alone, with no sink for its carbon": [0, 0, 0, 0, 0, 0, 0], "Rh from the precursor alone, if its residues can form solids, and its carbon graphite, with no barrier": [0, 0.026, 0.044, 0.22, 26, 51, 37], "C left in broken ligands by its first dose": [14, 16, 15, 15, 15, 15, 15], "at_375_°C_where_the_cycles_give_no_growth": {"left_on_each_nm2": {"N*": 6.6, "C*": 6.5, "CCHCHC*": 2.0, "CHC*": 0.066}, "most_limiting_step": "C* + N* → CN*, in the dose and purge of N2H4. Its barrier on the bare face is 2.33 eV. Made ten times faster both ways, it raises the growth a few cycles later from 0.054 to 0.48, the most of 49 tried that pile up no residue. Over the last 20 of 200 more cycles the mean growth is 0.49 with that haste, and 0.054 without."}}, "optB88-vdW": {"outcomes": {"50 to 375 °C": "no growth of Rh, with solid C favoured", "400 to 425 °C": "self-limited growth, with solid C favoured", "450 to 650 °C": "self-limited growth"}, "°C": [100, 150, 200, 250, 300, 350, 400], "Rh in a cycle": [0.015, 0.019, 0, 0, 0, 0.032, 0.39], "Rh from the precursor alone, with no sink for its carbon": [0, 0, 0, 0, 0, 0, 0], "Rh from the precursor alone, if its residues can form solids, and its carbon graphite, with no barrier": [0, 0.033, 0.74, 7.7, 78, 190, 260], "still_changing_in_the_last_cycle": "150 °C", "C left in broken ligands by its first dose": [8.1, 16, 15, 15, 15, 16, 15], "at_375_°C_where_the_cycles_give_no_growth": {"left_on_each_nm2": {"C*": 7.0, "N*": 3.2, "CCHCHC*": 1.8}, "most_limiting_step": "C* + N* → CN*, in the dose and purge of N2H4. Its barrier on the bare face is 2.18 eV. Made ten times faster both ways, it raises the growth a few cycles later from 0.11 to 1.4, the most of 40 tried that pile up no residue. Over the last 20 of 200 more cycles the mean growth is 1.5 with that haste, and 0.11 without."}}, "RPBE": {"outcomes": {"50 to 425 °C": "no growth of Rh, with solid C favoured", "450 °C": "self-limited growth, with solid C favoured", "475 to 650 °C": "self-limited growth"}, "°C": [100, 150, 200, 250, 300, 350, 400], "Rh in a cycle": [0, 0, 0, 0, 0, 0, 0.029], "Rh from the precursor alone, with no sink for its carbon": [0, 0, 0, 0, 0, 0, 0], "Rh from the precursor alone, if its residues can form solids, and its carbon graphite, with no barrier": [0.029, 0.0087, 0.52, 2.6, 2.1, 1.8, 1.6], "C left in broken ligands by its first dose": [3.6, 13, 11, 8.6, 7.3, 6.9, 6.9], "at_400_°C_where_the_cycles_give_no_growth": {"left_on_each_nm2": {"C*": 6.8, "N*": 1.0}, "most_limiting_step": "C* + N* → CN*, in the dose and purge of N2H4. Its barrier on the bare face is 2.14 eV. Made ten times faster both ways, it raises the growth a few cycles later from 0.029 to 0.29, the most of 50 tried that pile up no residue. Over the last 20 of 200 more cycles the mean growth is 0.29 with that haste, and 0.029 without."}}, "rev-vdW-DF2, if every adsorbate crowds every other": {"50 to 425 °C": "no growth of Rh, with solid C favoured", "450 to 475 °C": "self-limited growth, with solid C favoured", "500 to 650 °C": "self-limited growth"}}, "one_simulated_cycle": {"about": "Cycle 9 of rev-vdW-DF2's simulation at 400 °C, on each nm². Only the largest amounts are given.", "doses": [{"dose": "Rh(C2H4)2Cp", "gases_given_off_less_taken_up": {"C2H4(g)": 0.86, "H2(g)": 0.82, "Rh(C2H4)2Cp(g)": -0.44, "N2(g)": 0.44}, "left_after_its_purge": {"C*": 11, "N*": 2.7, "CHCCHC*": 0.27, "CCHCHC*": 0.24}}, {"dose": "N2H4", "gases_given_off_less_taken_up": {"H2(g)": 180000, "N2H4(g)": -88000, "N2(g)": 88000, "NH3(g)": 49, "HCN(g)": 2.3, "NHNH(g)": 0.062}, "left_after_its_purge": {"C*": 9.8, "N*": 3.6, "CCHCHC*": 0.18}}]}, "simulated_window_up_to_400_°C": {"rev-vdW-DF2": "none", "r²SCAN+rVV10": "none", "optB88-vdW": "none", "RPBE": "none", "agreement": "No functional has one.", "rev-vdW-DF2, if every adsorbate crowds every other": "none", "self-limited growth, without the window's other conditions": {"rev-vdW-DF2": "400 °C", "r²SCAN+rVV10": "400 °C", "optB88-vdW": "400 °C", "RPBE": "none"}}}